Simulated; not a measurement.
{"formula": "YPd4Al3", "space_group": "R-3m", "property": "plasma frequency and Fermi velocity", "method": {"name": "r²SCAN", "program": "The DFT code and BoltzTraP2 26.3.1", "known_error": "In our tests on 28 metals, its plasma frequencies missed the measured ones by 13% in the median and were mostly too high, most of all in the magnets Fe and FeSn, at 1.7 and 2.6 times the measured."}, "notes": ["BoltzTraP2 interpolated the bands from 438 irreducible k-points. The sums over the Fermi surface are at 300 K, without spin–orbit coupling. The plasma frequency is Drude's, unscreened. All electrons are taken to have one mean free path λ, which isn't calculated. Correlations that make electrons heavier are left out."], "values": {"plasma_frequency_eV": 5.34, "rms_fermi_velocity_1e5_m_per_s": 7.54, "resistivity_times_mean_free_path_1e-16_ohm_m2": 13.8, "lowest_plasma_frequency_eV": 4.47, "highest_plasma_frequency_eV": 5.73, "resistivity_times_mean_free_path_along_best_axis_1e-16_ohm_m2": 12.2, "resistivity_times_mean_free_path_along_worst_axis_1e-16_ohm_m2": 19.2}, "structure": {"cell": {"a": 4.285, "c": 25.168}, "sites": [["Y", "3a", 0, 0, 0], ["Pd", "6c", 0, 0, 0.1338], ["Pd", "6c", 0, 0, 0.4024], ["Al", "3b", 0, 0, 0.5], ["Al", "6c", 0, 0, 0.2413]], "relaxed_in": "r²SCAN", "starting_structure": "a calculated one from the Alexandria database"}, "ground_state": {"method": "r²SCAN", "program": "dft", "energy_above_hull_meV_per_atom": 47, "magnetic_order": "none"}, "notes_on_the_results": {"notes": ["The plasma frequency is 5.73 eV in the ab plane and 4.47 along c, with a root mean square of 5.34. On their own k-mesh, these sums have 0.32 states per eV and atom at the Fermi level.", "The resistivity times λ is 12.2 × 10⁻¹⁶ Ω m² in the ab plane and 19.2 along c, with a harmonic mean of 13.8."]}, "run_times": {"this_property": ["r²SCAN single point with band energies (8 atoms, 392 k-points, bands at 66 k-points): 11 s on 4 vCPUs (AMD EPYC).", "r²SCAN single point with band energies, 4 runs (8 atoms, 392 k-points): from 7 s (bands at 169 k-points) to 11 s (bands at 320 k-points) on 16 vCPUs (AMD EPYC), summing to 38 s.", "BoltzTraP2, band interpolation and Boltzmann transport, 3 runs (8 atoms, 6 bands): from 10 s (66 irreducible k-points) to 18 s (438 irreducible k-points) on 4 vCPUs (AMD EPYC), summing to 42 s.", "Together these used 14 vCPU-minutes."]}}